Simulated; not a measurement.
{"formula": "C10H10Na2O8S2", "space_group": "P2_1/c", "property": "electric field gradients and quadrupole couplings", "method": {"name": "r²SCAN+rVV10", "program": "dft", "known_error": "In our tests on 74 crystals, 83 quadrupole couplings of various elements lay typically 10% from the measured ones, and within 25% four times in five, though small ones can be far off."}, "notes": ["The gradients are for atoms at rest. Vzz is the tensor's principal value of largest size. A coupling is the size of eQVzz/h, for the isotope's tabulated quadrupole moment Q (Stone, IAEA, INDC(NDS)-0833, 2021). A site's number counts its element's sites in the structure's order.", "Our tests had no ²H. Where water or a CH₃, NH₃ or NH₄ group turns, a measured coupling is an average, and can be far smaller.", "The remaining notes are on the crystal's structure and ground state.", "The gap in r²SCAN+rVV10 is typically 20 to 30% too narrow, by our tests."], "caution": "Some of these results are doubtful; see the notes after them.", "values": {"sites": {"Na": {"Vzz_1e21_V_per_m2": 1.26, "asymmetry": 0.37, "Vzz_axis": "at 85° to its shortest bond (to O)", "isotope": "23Na", "quadrupole_coupling_size_MHz": 3.17, "highest_NQR_line_MHz": 1.62}, "H1": {"Vzz_1e21_V_per_m2": 3.58, "asymmetry": 0.1, "isotope": "2H", "quadrupole_coupling_size_MHz": 0.247, "highest_NQR_line_MHz": 0.192}, "H2": {"Vzz_1e21_V_per_m2": 3.69, "asymmetry": 0.11, "isotope": "2H", "quadrupole_coupling_size_MHz": 0.255, "highest_NQR_line_MHz": 0.198}, "H3": {"Vzz_1e21_V_per_m2": 2.89, "asymmetry": 0.08, "isotope": "2H", "quadrupole_coupling_size_MHz": 0.2, "highest_NQR_line_MHz": 0.154}, "H4": {"Vzz_1e21_V_per_m2": 2.91, "asymmetry": 0.06, "isotope": "2H", "quadrupole_coupling_size_MHz": 0.201, "highest_NQR_line_MHz": 0.154}, "H5": {"Vzz_1e21_V_per_m2": 2.87, "asymmetry": 0.06, "isotope": "2H", "quadrupole_coupling_size_MHz": 0.198, "highest_NQR_line_MHz": 0.152}, "C1": {"Vzz_1e21_V_per_m2": -2.06, "asymmetry": 0.28}, "C2": {"Vzz_1e21_V_per_m2": 3.31, "asymmetry": 0.1}, "C3": {"Vzz_1e21_V_per_m2": 3.14, "asymmetry": 0.31}, "C4": {"Vzz_1e21_V_per_m2": 2.5, "asymmetry": 0.31}, "C5": {"Vzz_1e21_V_per_m2": 3.11, "asymmetry": 0.18}, "O1": {"Vzz_1e21_V_per_m2": -13.4, "asymmetry": 0.86, "isotope": "17O", "quadrupole_coupling_size_MHz": 8.28, "highest_NQR_line_MHz": 2.24}, "O2": {"Vzz_1e21_V_per_m2": 12.2, "asymmetry": 0.15, "isotope": "17O", "quadrupole_coupling_size_MHz": 7.57, "highest_NQR_line_MHz": 2.26}, "O3": {"Vzz_1e21_V_per_m2": 12.5, "asymmetry": 0.11, "isotope": "17O", "quadrupole_coupling_size_MHz": 7.76, "highest_NQR_line_MHz": 2.32}, "O4": {"Vzz_1e21_V_per_m2": 12.5, "asymmetry": 0.05, "isotope": "17O", "quadrupole_coupling_size_MHz": 7.74, "highest_NQR_line_MHz": 2.32}, "S": {"Vzz_1e21_V_per_m2": -1.09, "asymmetry": 0.77, "isotope": "33S", "quadrupole_coupling_size_MHz": 1.84, "highest_NQR_line_MHz": 1.01}}}, "structure": {"cell": {"a": 11.388, "b": 5.481, "c": 10.557, "beta": 97.23}, "sites": [["Na", "4e", 0.0874, 0.0976, 0.1599], ["H", "4e", 0.1227, 0.1456, 0.8806], ["H", "4e", 0.1336, 0.5798, 0.2943], ["H", "4e", 0.3156, 0.237, 0.8662], ["H", "4e", 0.3201, 0.5635, 0.6419], ["H", "4e", 0.4674, -0.0196, 0.7919], ["C", "4e", 0.3529, 0.6298, 0.0273], ["C", "4e", 0.3865, 0.6787, 0.6076], ["C", "4e", 0.4077, 0.2232, 0.3968], ["C", "4e", 0.4385, 0.0247, 0.4802], ["C", "4e", 0.4929, 0.1326, 0.8545], ["O", "4e", 0.0922, 0.0752, 0.7979], ["O", "4e", 0.1351, 0.7354, 0.5424], ["O", "4e", 0.1745, 0.1692, 0.5173], ["O", "4e", 0.1833, 0.6077, 0.8395], ["S", "4e", 0.1994, 0.5813, 0.9792]], "relaxed_in": "r²SCAN+rVV10", "starting_structure": "a measured one from the Crystallography Open Database"}, "ground_state": {"method": "r²SCAN+rVV10", "program": "dft", "energy_above_hull_meV_per_atom": 147, "magnetic_order": "none"}, "notes_on_the_results": {"notes": ["Where the asymmetry is near 1, Vzz's sign and axis say little.", "The remaining notes are on the crystal's structure and ground state.", "Its volume ends 5% smaller than in the measured structure from which it began."]}, "run_times": {"this_property": ["r²SCAN+rVV10 single point with electric field gradients (64 atoms, 72 k-points): 22 s on 16 vCPUs (AMD EPYC)."]}}